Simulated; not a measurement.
{"formula": "LiDyP4O12", "space_group": "C2/c", "property": "lattice thermal conductivity", "of": {"temperature_K": 300}, "method": {"name": "the phonons' Boltzmann equation with three-phonon, four-phonon and isotope scattering, and wave-like tunnelling between branches, on forces from r²SCAN", "program": "Our DFT code, phono3py 4.13 and FourPhonon 1.3, with our own scripts for the force constants", "known_error": "In our test of r²SCAN near 300 K on 44 crystals that are bonded in three dimensions, it lay typically 13% above single crystals' measured values and 50% above polycrystals', and one in ten was off by a factor of 2."}, "notes": ["The conductivity is a mean over directions, for the perfect lattice as it is at 0 K, whether or not that survives to this temperature.", "The force constants were fitted to the forces in 70 randomly displaced supercells, with Born charges found by perturbation theory in our DFT code with r²SCAN.", "The strongest bonds set the cubic forces' share, which says little of a loosely held atom.", "The carriers' medians are weighted by the heat that each mode carries, and that of the free path needn't be the product of the other two. These medians follow whichever modes still carry the heat, so more scattering can raise them.", "Branches are counted from the lowest at each wavevector.", "The phonons' mesh has 150 wavevectors, and a listed mode's share of the heat is that of all its equivalent wavevectors together. The modes nearest Γ also stand for the longer waves that the mesh misses, so their shares, and those of the lowest frequencies, depend on the mesh.", "Tunnelling between branches is in the conductivity, and is left out of the shares of the heat and of the medians.", "The 4f levels of Dy, which scatter phonons and hold heat in a real crystal, are left out.", "An element's sites are numbered in the order in which the structure lists them.", "Wavevectors q are in the reciprocal axes of the conventional cell.", "Our tests of these vibrations against measurement had no crystal with a partly filled 4f shell in the core.", "The remaining notes are on the crystal's structure and ground state.", "Dy is calculated as trivalent, with its 4f electrons held in the core, so their moment and levels are left out. Its PAW file is pslibrary's, regenerated with an added f projector that was set by agreement with VASP.", "The gap in r²SCAN is usually too narrow, but the 4f levels that are left out, above all Pr's and Tb's, can really lie inside a wide gap, and make the real one narrower still."], "structure": {"cell": {"a": 16.247, "b": 7.015, "c": 9.567, "beta": 126.1}, "sites": [["Li", "4e", 0, 0.207, 0.25], ["Dy", "4e", 0, 0.7037, 0.25], ["P", "8f", 0.1372, 0.052, 0.1595], ["P", "8f", 0.1459, 0.3504, 0.597], ["O", "8f", 0.0647, 0.0028, 0.2025], ["O", "8f", 0.0698, 0.4167, 0.416], ["O", "8f", 0.1128, 0.2165, 0.0428], ["O", "8f", 0.128, 0.3842, 0.7303], ["O", "8f", 0.1563, 0.1257, 0.579], ["O", "8f", 0.2451, 0.0778, 0.3423]], "relaxed_in": "r²SCAN", "starting_structure": "a measured one from the Crystallography Open Database"}, "values": {"conductivity_W_per_m_K": 2.9, "conductivity_by_axis_W_per_m_K": {"a": 3.2, "b": 2.7, "c": 2.8}, "principal_conductivities_W_per_m_K": [2.7, 2.8, 3.2], "isotopically_pure_conductivity_W_per_m_K": 2.9, "conductivity_in_100_nm_grains_W_per_m_K": 2.2, "conductivity_by_axis_within_one_100_nm_grain_W_per_m_K": {"a": 2.2, "b": 2.3, "c": 1.9}, "frequency_below_which_heat_is_carried_in_100_nm_grains_cm-1": {"50%": 63, "90%": 331}, "percent_of_heat_by_the_lowest_three_branches_in_100_nm_grains": 63, "lattice_thermal_diffusivity_mm2_per_s": 1.4, "isochoric_heat_capacity_MJ_per_m3_K": 2.12, "heat_carriers": {"median_free_path_nm": 25, "median_speed_km_per_s": 3.0, "median_lifetime_ps": 8.4, "percent_of_heat_capacity_that_carries_half_the_heat": 0.73}, "frequency_below_which_heat_is_carried_cm-1": {"50%": 53, "90%": 183}, "percent_of_heat_by_frequency_cm-1": {"0 to 50": 43, "50 to 100": 37, "100 to 150": 7, "150 to 200": 3, "200 to 250": 1, "250 to 300": 0, "300 to 350": 1, "350 to 400": 1, "400 to 450": 1, "over 450": 5}, "percent_of_heat_by_branch": {"1": 21, "2": 29, "3": 21, "4": 5, "5": 3, "6": 1, "7 to 108": 20}, "modes_that_carry_the_most_heat": [{"branch": 2, "at": "q = (2/5, 0, −1/5)", "equivalent_wavevectors": 2, "frequency_cm-1": 28, "speed_km_per_s": 3.1, "lifetime_ps": 67, "percent_of_heat": 5.3}, {"branch": 2, "at": "q = (1/15, 0, −1/5)", "equivalent_wavevectors": 2, "frequency_cm-1": 24, "speed_km_per_s": 3.1, "lifetime_ps": 49, "percent_of_heat": 3.7}, {"branch": 3, "at": "q = (1/3, 0, 0)", "equivalent_wavevectors": 2, "frequency_cm-1": 50, "speed_km_per_s": 5.5, "lifetime_ps": 15, "percent_of_heat": 3.7}, {"branch": 3, "at": "q = (1/15, 0, −1/5)", "equivalent_wavevectors": 2, "frequency_cm-1": 41, "speed_km_per_s": 5.0, "lifetime_ps": 18, "percent_of_heat": 3.5}, {"branch": 3, "at": "q = (2/5, 0, −1/5)", "equivalent_wavevectors": 2, "frequency_cm-1": 47, "speed_km_per_s": 5.2, "lifetime_ps": 13, "percent_of_heat": 2.9}, {"branch": 2, "at": "q = (2/5, 1/5, −1/5)", "equivalent_wavevectors": 4, "frequency_cm-1": 49, "speed_km_per_s": 3.9, "lifetime_ps": 12, "percent_of_heat": 2.9}, {"branch": 3, "at": "q = (0, 1/5, 0)", "equivalent_wavevectors": 2, "frequency_cm-1": 57, "speed_km_per_s": 5.5, "lifetime_ps": 8.4, "percent_of_heat": 2.7}, {"branch": 2, "at": "q = (1/3, 0, 0)", "equivalent_wavevectors": 2, "frequency_cm-1": 27, "speed_km_per_s": 3.2, "lifetime_ps": 27, "percent_of_heat": 2.2}], "heat_capacity_weighted_anharmonic_linewidth_percent_of_frequency": 1.7, "cubic_forces_at_classical_thermal_displacements_percent_of_harmonic": 13, "four_phonon_percent_of_heat_carrying_phonons_scattering": 14, "tunnelling_percent_of_conductivity": 12}, "ground_state": {"method": "r²SCAN", "program": "our DFT code", "energy_above_hull_meV_per_atom": 0, "magnetic_order_without_4f_moments": "none"}, "notes_on_the_results": {"notes": ["The direction of the lowest principal value lies along b.", "The conductivity would be 17% higher without four-phonon scattering, and unchanged in the relaxation-time approximation.", "Our own correction for the longest sound waves, which phono3py's mesh samples poorly, gives 16% of the conductivity.", "The grains' walls are taken to scatter every phonon. The conductivity in grains includes 0.34 W/(m K) of tunnelling, which was calculated again with the walls' scattering added to the modes' widths. The values by axis within one grain include tunnelling.", "Tunnelling isn't calculated again for the mean values without four-phonon scattering and with one isotope of each element, but is held at 0.34 W/(m K).", "By the fitted force constants, the lowest optical mode at Γ is 71 cm⁻¹, with 63% of its kinetic energy on Dy, 25% on O and 11% on P; and the lowest mode of the waves that double the cell, at q = (1, 0, 1/2), is 51 cm⁻¹, moving the atoms mostly along b, with 40% of its kinetic energy on O, 33% on Dy and 25% on P (13% on P2 and 12% on P1). A mode can be low because its atoms are heavy, so these shares needn't show which atom is held most loosely.", "A separate calculation of its harmonic spectrum, by frozen waves, found no imaginary mode at its own wavevectors."]}, "run_times": {"this_property": ["Drawing of randomly displaced supercells: 5 s on 4 vCPUs (AMD EPYC).", "Our DFT code, r²SCAN single point, 74 runs: from 7 s (108 atoms, 2 k-points) to 39 s (180 atoms, 4 k-points) on 16 vCPUs, summing to 23 min.", "Our DFT code, r²SCAN DFPT permittivity and Born charges with their ground state (36 atoms, 24 k-points): 3.3 min on 16 vCPUs (AMD EPYC).", "phono3py and FourPhonon, phonon Boltzmann transport with three-phonon scattering and randomly sampled four-phonon processes, after a fit of force constants to given forces (36 atoms, 150 three-phonon q-points): 16 min on 16 vCPUs (AMD EPYC).", "Together these used 11 vCPU-hours."]}}